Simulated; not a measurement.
{"formula": "CaSe", "space_group": "Fm-3m", "property": "the gap's shift by zero-point motion and by warming, and its slope", "method": {"name": "the gap with temperature, starting from the crystal as relaxed in r²SCAN+rVV10", "program": "VASP 6.6.1; our DFT code; the learned potential PET-OMAD; the learned potential PET-MAD", "settings": {"functional": "r2SCAN"}, "run_in": "r²SCAN", "by_quantity": ["band gap: r²SCAN+rVV10's gap plus its shift to 300 K, by r²SCAN's harmonic phonons, and in part a learned potential's expansion of a structure that it relaxed and DFT didn't", "slope of the gap with temperature, zero-point shift of the gap: r²SCAN's harmonic phonons, and in part a learned potential's expansion of a structure that it relaxed and DFT didn't"], "in_general": "Second-order perturbation theory (Allen, Heine and Cardona, non-adiabatic) shifts the ground state's band edges by PBEsol's or r²SCAN's harmonic phonons, corrected for long polar waves. Thermal expansion comes from a learned potential, which relaxes the crystal itself, and its effect from the ground state's method. Anharmonicity, spin–orbit coupling and excitons are omitted. PBE's zero-point shifts mostly lie within 25% of measured ones (Miglio and others, 2020), and slopes are usually too gentle. A run that names no functional takes r²SCAN where the tool allows that for the crystal, and otherwise PBEsol. In our tests on 15 crystals, r²SCAN's zero-point shifts were 40% over measured ones at the median. PBEsol's shifts are ABINIT's or Quantum ESPRESSO 7.5's, with our own pseudopotentials. r²SCAN's are VASP's, from displaced supercells. Our scripts join the sums and work out α, the expansion, supercells' force constants and, outside ABINIT, the longest waves."}, "caution": "Some of these results are doubtful; see the notes after them.", "structure": {"cell": {"a": 5.909}, "sites": [["Ca", "4a", 0, 0, 0], ["Se", "4b", 0.5, 0.5, 0.5]], "relaxed_in": "r²SCAN+rVV10", "starting_structure": "a measured one from the Crystallography Open Database"}, "values": {"zero-point_shift_of_the_gap_with_r²SCAN's_phonons_in_meV": -90, "shift_of_the_gap_at_300_K_from_the_static_crystal's_with_r²SCAN's_phonons_in_meV": -119, "change_of_the_gap_with_temperature_near_300_K_with_r²SCAN's_phonons_in_meV/K": -0.198, "change_of_the_gap_with_temperature_near_300_K_at_a_fixed_lattice_with_r²SCAN's_phonons_in_meV/K": -0.303, "zero-point_shift_of_the_gap_at_a_fixed_lattice_with_r²SCAN's_phonons_in_meV": -103, "shift_of_the_gap_at_300_K_at_a_fixed_lattice_with_r²SCAN's_phonons_in_meV": -155, "band_gap_at_300_K_with_r²SCAN's_phonons_in_eV": 2.33, "Fröhlich_coupling_α_of_the_more_strongly_coupled_carrier_with_r²SCAN's_phonons": 1.6}, "notes_on_the_results": {"notes": ["The gap with temperature, by the non-adiabatic theory of Allen, Heine and Cardona in VASP, with r²SCAN's electrons and harmonic phonons in the ground state's own cell. Between the ground state's band edges this calculation has a gap of 2.49 eV.", "At a fixed lattice, zero-point motion moves the valence edge (at Γ) by +57 meV and the conduction edge (at X) by −46, and so the gap by −103. At 300 K these are +92, −63 and −155 meV.", "For comparison, the long-range field of polar phonons alone would bind a hole by 54 meV (α = 1.6, with ⟨√m⟩² = 0.6 electron masses), and an electron by 46 meV (α = 1.4, with ⟨√m⟩² = 0.44 electron masses). That is Fröhlich's αħω, with ε∞ = 5.1, ε₀ = 10.9 and a mean polar phonon of 33 meV. The Born charges and ε∞ are by perturbation theory in our DFT code, with r²SCAN.", "The phonons' mean energy is 19 meV. The atoms' root mean square displacements along one axis at 0 and 300 K are, in pm: Ca 5.2 and 9.8; Se 4.3 and 9.2.", "The thermal expansion is by the quasi-harmonic approximation to first order, in the learned potential PET-OMAD, on a structure that the potential relaxed and DFT didn't. Put on the ground state's own cell, it changes the volume by +0.57% at 0 K and +1.57% at 300 K. In r²SCAN+rVV10 that moves the gap by +14 and +37 meV, with a slope of +0.105 meV/K near 300 K. A second learned potential, PET-MAD, gives its own expansion, likewise of a structure that it relaxed, by which the gap in r²SCAN+rVV10 moves by +11 and +28 meV, with a slope of +0.080 meV/K. Such potentials' expansions are typically 10 to 20% off measurement.", "In all, the gap lies −90 meV from the static crystal's at 0 K, and −119 meV at 300 K. Near 300 K it changes by −0.198 meV/K: −0.303 by vibrations and +0.105 by expansion. With r²SCAN+rVV10's static gap of 2.45 eV, that leaves 2.33 eV at 300 K.", "The phonons were calculated in one supercell, of 54 atoms and with one wave vector for its electrons, and interpolated to a mesh of 28×28×28, with a correction for longer polar waves. Halving that mesh moves the shifts at 0 and 300 K by 14 and 5 meV, and the slope by 0.05 meV/K. The sum's broadening, of 20 meV, makes the polar phonons' part of the slope a tenth or two too steep."], "on_the_method": {"caveats": ["A second learned potential, PET-MAD, gives its own expansion, likewise of a structure that it relaxed, by which the gap in r²SCAN+rVV10 moves by +11 and +28 meV, with a slope of +0.080 meV/K. Such potentials' expansions are typically 10 to 20% off measurement."]}}, "run_times": {"this_calculation": ["Our DFT code, r²SCAN single point (2 atoms, 6×6×6 k-mesh): 1 s on 4 vCPUs (Intel Xeon).", "Our DFT code, r²SCAN DFPT permittivity and Born charges with their ground state (2 atoms, 6×6×6 k-mesh, 6×6×6 k-mesh for the field's response in a reduced basis): 18 s on 4 vCPUs (Intel Xeon 6975P-C).", "The learned potential PET-OMAD, relaxation, and quasi-harmonic phonons in supercells (2-atom unit cell): 19 s on 4 vCPUs (AMD EPYC).", "Our DFT code, r²SCAN+rVV10 single point, 7 runs (2 atoms, 9×9×9 k-mesh): 2 to 3 s each on 4 vCPUs (Intel Xeon), summing to 15 s.", "Our DFT code, r²SCAN+rVV10 single point with band energies, 7 runs (2 atoms, 6×6×6 k-mesh, bands at 33 k-points): 2 s each on 4 vCPUs (Intel Xeon), summing to 14 s.", "The learned potential PET-MAD, relaxation, and quasi-harmonic phonons in supercells (2-atom unit cell): 22 s on 4 vCPUs (AMD EPYC)."]}}